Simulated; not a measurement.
{"formula": "LiBeSb", "space_group": "P6_3mc", "property": "spin–orbit splittings at the band edges", "method": {"name": "r²SCAN with spin–orbit coupling", "program": "dft", "known_error": "In our tests on 11 semiconductors with no atom heavier than tellurium, r²SCAN's split-off energies were typically 5% under the measured ones (in Carrier and Wei, arXiv:cond-mat/0403409), while its gaps are usually too narrow, and its spin splittings have had only one test against measurement (Sakano et al., arXiv:1205.3005)."}, "notes": ["The bands, and so the gap, were made self-consistent with spin–orbit coupling, with no atom moved.", "Coordinates of k are in the reciprocal axes of the conventional cell.", "The remaining notes are on the crystal's structure and ground state.", "A real form can lie above another if it is made at high pressure or temperature. DFT can also misrank two forms, as r²SCAN puts rutile above anatase, and hcp Co above bcc.", "With spin–orbit coupling a gap in r²SCAN is usually too narrow, so it needn't be nearer the real one than the gap without."], "caution": "The crystal's structure or ground state is in some doubt; see the notes after the results.", "values": {"r²SCAN_gap_without_the_coupling_eV": 1.12, "r²SCAN_gap_with_the_coupling_eV": 0.94, "valence_top_at": "near k = (0.01, 0, 0)", "conduction_bottom_at": "M", "valence_split_off_energy_eV": 0.72, "valence_spin_splitting_meV": 17, "valence_spin_splitting_coefficient_α_eV_Å": 0.4, "conduction_spin_splitting_meV": 0, "conduction_spin_splitting_coefficient_α_eV_Å": 0.12}, "structure": {"cell": {"a": 4.162, "c": 6.768}, "sites": [["Li", "2a", 0, 0, 0], ["Be", "2b", "1/3", "2/3", 0.1484], ["Sb", "2b", "1/3", "2/3", 0.7649]], "relaxed_in": "r²SCAN", "starting_structure": "a measured one from the Crystallography Open Database"}, "ground_state": {"method": "r²SCAN", "program": "dft", "energy_above_hull_meV_per_atom": 15, "magnetic_order": "none"}, "notes_on_the_results": {"notes": ["Without the coupling, the valence edge at Γ has three levels within 121 meV. With it, the second pair of levels there lies 76 meV lower than the first, and the third 764 meV lower. That fits one threefold level which the crystal field has split, with a split-off energy of 720 meV, though the levels' orbitals weren't examined.", "Without the coupling, the conduction edge isn't a threefold level that lies clear of the other bands, so it gets no split-off energy.", "Spins at the valence edge: the band's two branches lie 17 meV apart. The edge lies 0.024 Å⁻¹ from Γ, where time reversal makes them meet, and 4.3 meV higher than the band there. Near Γ they part by 2αk, with a linear coefficient α of 0.40 eV Å across [0 0 1] and next to nothing along it. The spins circle round the point at right angles to k, in Rashba's pattern. Their component along any one axis makes up at most 50% of their squared length, with each direction of k weighted by its splitting squared. Rashba's pattern makes up 100% of the spins' squared length, with the same weights.", "Spins at the conduction edge: the band's two branches lie within 1 meV of each other. Near M they part by 2αk, with a linear coefficient α of 0.12 eV Å along [0 1 0] and next to nothing across it. The spins keep mostly to one axis, along [2 1 0]. Their component along it makes up 95% of their squared length, with each direction of k weighted by its splitting squared. The points that are equivalent to it, or nearly, have other axes, and over them all the share is 50%. Rashba's pattern makes up 72% of the spins' squared length, with the same weights.", "The remaining notes are on the crystal's structure and ground state.", "The crystal lies 15 meV per atom above another structure of this formula, one from the Materials Project in space group F-43m.", "Without spin–orbit coupling, a narrow gap in r²SCAN of a compound of Sb, Te, Hg or Tl can be too wide as well as too narrow."]}, "run_times": {"this_property": ["r²SCAN+SOC single point with band energies (6 atoms, 144 k-points, with a search for the band edges over many further k-points): 8 s on 16 vCPUs (AMD EPYC)."]}}